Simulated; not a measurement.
{"formula": "Fr3Mg2F7", "space_group": "I4/mmm", "property": "refractive index and optical absorption", "method": {"name": "r²SCAN by independent particles, moved to HSE06's gap, without excitons, local fields, phonons or spin–orbit coupling", "program": "dft", "known_error": "In our tests on 54 crystals with direct gaps over 1.2 eV, it missed the refractive index measured below the gap by 3% on average, while Abbe numbers were about a quarter too high, and absorption near the edge was often only half the measured."}, "notes": ["The onsets rest on HSE06's gap, which is too narrow in such halides, and leave out excitons, which lower a real edge and so take back part of that error. In our tests on five, that gap lay from 1.5 eV under the measured edge of absorption to 0.3 above it.", "The remaining notes are on the crystal's structure and ground state.", "Nearly all the compounds of Fr from which the hull is built are copies of like elements' compounds, so a missing competing phase is likelier than usual.", "The gap of a halide in r²SCAN is typically 25 to 35% too narrow, by our tests.", "With spin–orbit coupling a gap in r²SCAN is usually too narrow, so it needn't be nearer the real one than the gap without."], "caution": "Some of these results are doubtful; see the notes after them.", "structure": {"cell": {"a": 4.243, "c": 23.793}, "sites": [["Fr", "2a", 0, 0, 0], ["Fr", "4e", 0, 0, 0.1862], ["Mg", "4e", 0, 0, 0.4114], ["F", "2b", 0, 0, 0.5], ["F", "4e", 0, 0, 0.3291], ["F", "8g", 0, 0.5, 0.0908]], "relaxed_in": "r²SCAN", "starting_structure": "a guess, made by putting other elements into another crystal's structure, with its cell estimated from like compounds, by learned potentials and a fit to DFT's volumes"}, "values": {"refractive_index_at_long_wavelengths": 1.59, "electronic_permittivity": 2.52, "refractive_index_at_589_nm": 1.6, "birefringence_at_long_wavelengths": 0.001, "birefringence_at_589_nm": 0.001, "abbe_number": 80, "onset_of_direct_absorption_at_1_per_μm_eV": 7.61, "onset_above_band_gap_eV": 0.13, "onset_of_direct_absorption_at_10_per_μm_eV": 8.83, "direct_absorption_at_589_nm_per_μm": 0, "efficiency_of_an_ideal_solar_cell_0.5_μm_thick_by_direct_absorption_percent": 0.0}, "ground_state": {"method": "r²SCAN", "program": "dft", "energy_above_hull_meV_per_atom": 48, "magnetic_order": "none"}, "notes_on_the_results": {"notes": ["Every transition is moved up by 0.91 eV, which makes the least direct gap 7.58 eV, as in HSE06. The band gap in HSE06 is 7.48 eV, and without phonons nothing is absorbed between the two.", "The transition across r²SCAN's least direct gap, at Γ, is allowed: its Kane energy 2|p|²/m is 4.66 eV, as a mean over polarisations (7.0 across c and 0.00 along c). That is summed over the 2 transitions within about 0.03 eV of the lowest. Another strong transition lies only 0.11 eV higher, and isn't counted.", "The polarisations' onsets lie close together: their spread, from where one reaches 1 per μm to where all do, is 0.08 eV.", "Up to 15 eV, the mean ε₂, smoothed by 0.1 eV, has a peak of 3.9 at 12.5 eV.", "Spin–orbit coupling, which is left out, narrows the least direct gap by 0.78 eV, and may move the onsets by as much."]}, "run_times": {"this_property": ["HSE06 single point with band energies (12 atoms, 25 k-points, bands at 4 k-points): 29 s on 16 vCPUs (Intel Xeon).", "r²SCAN single point with independent-particle optics, 2 runs (12 atoms, 100 k-points): 20 s (1 k-point for the optics, 32 empty bands) and 4.7 min (50 empty bands, k·p interpolation between the k-points) on 4 vCPUs (Intel Xeon).", "Together these used 28 vCPU-minutes."]}}